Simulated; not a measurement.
{"film": "Ir", "face": "Ir(111)", "precursor": "Ir(EtCp)(chd)", "co_reactants": ["HI", "H2"], "abbreviations": {"EtCpH": "1-ethylcyclopentadiene, C7H10", "EtCp": "ethylcyclopentadienyl, C7H9", "chd": "1,3-cyclohexadiene, C6H8", "C6H6": "benzene, C6H6"}, "about": "A calculated cycle of thermal atomic layer deposition (ALD), in growth on one face of the film itself, so it says nothing of nucleation on another material. Its values are calculated, and use a measurement only where they say so. The precursor and the process may never have been tried, and volatility wasn't calculated. * marks an adsorbed species, (g) a gas and (s) a solid. Formulas show which atoms are joined, and no multiple bonds.", "caveat": "In rev-vdW-DF2's tests of this slab with Cl, CO and an adatom, a finer k-mesh than the energies' moved an energy of adsorption by up to 0.02 eV (1.0%), a wider cell (where the site was the same) by 0.05 eV (2.3%), and more held layers by 0.06 eV (2.9%), where the percentages are of those energies' mean size.", "series": ["Thermal ALD on Ir(111) with HI and then H2, in which the metal's precursor changes", "Thermal ALD on Ir(111) from Ir(EtCp)(chd), in which the co-reactant changes", "Thermal ALD from Ir(EtCp)(chd) and HI and then H2, in which the film or its face changes"], "conditions": "Ir(EtCp)(chd) at 10 Pa for 2 s, then HI at 100 Pa for 10 s, then H2 at 100 Pa for 10 s, each followed by 5 s in vacuum.", "method": {"slab": "The slab was cut from the crystal at rev-vdW-DF2's lattice (a = 3.859 Å), and is 11.1 Å thick, with its lowest 67% of atoms held.", "dft": "Plane-wave PAW DFT in our DFT code. Each adsorbed fragment and each step was calculated alone on a slab about 11 to 14 Å wide. Learned potentials proposed poses and paths, and rev-vdW-DF2 gave the structures and the adsorbates' harmonic vibrations. r²SCAN+rVV10, optB88-vdW and RPBE are single points on those. optB88-vdW is close kin to rev-vdW-DF2, so their agreement shows little. RPBE has no dispersion, and can leave a molecule unbound on those structures, which acts as a false barrier to its landing, so its kinetics means little for bulky precursors.", "network": "The steps were listed by rule: the loss of each ligand, the scissions of small fragments, chosen transfers of H and of ligands, and the ways to volatile products. A step outside that list may be faster. A metal complex or silane that any of our cycles doses is taken only in the pose in which it lands, even where a step makes it on the face. Some have a form that is lower by 0.2 to about 2 eV, so such a step can be far too slow. A larger ligand breaks down only by the one or two routes that a rough search with the learned potential PET-MAD found easiest, and takes H in one order. That choice matters: for one Ru precursor, adding other cycles' carbon fragments cut the growth 7 to 600 times, and the precursor's own deposition thousands of times.", "rates": "Harmonic transition-state theory, on the adsorbates' own modes less a saddle's lowest, with those under 50 cm⁻¹ raised to that, and ideal gases with their full entropy. There's no tunnelling, and equivalent paths count once. Diffusion and a molecule's landing in its adsorbed state are assumed to have no barrier. An atom joins or leaves a solid, with no barrier, as a bare adatom. On a flat face a lone one usually lies well above the solid, so the last ligand may leave more easily at a real step or island. A metal atom can also do so with one of the face's O, as at a kink, and in a further run with one halogen. Either can give etching, which may or may not be real. Where DFT's layers of a compound film's own elements, or of Al or Zn, gather into islands, atoms also pass straight between those and the solids, which can speed etching as well as growth, though a step's values are a lone adatom's. Other atoms first have to leave theirs.", "simulation": "Our own mean-field rate equations, with 15 sites a nm² and nothing fitted to measurements, ran from the clean face for up to 100 cycles. Residues can go on building up for thousands, so even a growth that isn't marked as still changing may later fall, or stop. By-products never return, one with a metal, Si or B but no C or H leaves no faster than its vapour pressure in that functional allows (where it isn't also a reactant, and the calculated solids and 100 Pa of O2 can make it up; RPBE's is often many powers of ten above the others', and can give false etching), and the face keeps its structure. In a cycle, residues stay on top and block the face, and a solid that their chemical potentials favour is only noted. The precursor was also run by itself, on the steps that all its cycles on this face share, and once more with its metal's carbides, nitrides, oxides and phosphides free to grow and one atomic layer of the film within reach. Any carbon of its own can also become graphite, with no barrier, in a third such run, and in no other. In those three its own O, and its N except on a nitride, are crowded as its other fragments are. No other solid has a surface of its own, so the model can miss the growth of an oxide that ends a real window. The cycles ended sooner only where they repeated exactly, or were very slow to integrate. Any others are marked as still changing if their deposit varied by over 5% plus 0.005 atoms a nm² in the last 30, unless they swing. A swing's mean can depend on the time steps. Bare foreign adatoms that are under 1e-20 a site name no solid, unless the face also holds islands of them, or bare carbon chains.", "crowding": "A fragment's binding weakens as in DFT's layers of it, or of one with the same two or more atoms other than H, and steeply beyond the densest, which a small cell can make too sharp for a large ligand. Any other, and NH3, is raised by the layer's spreading pressure times its van der Waals footprint, and if it's volatile by at most its binding. Any attraction in DFT's layers is left out, unless single atoms gather into islands. A gas with a calculated vapour pressure counts as volatile above 1e-4 Pa, a sharp switch that can itself start or stop the growth. Only this cycle's own layers lend their curves, so another cycle on this face may crowd the same fragment differently. A molecule that may lie on top of the layer takes almost no room, so one that evaporates slowly can pile up past a layer. A metal complex's saddle is raised as its reactants are, and any other by the mean of its two sides. There are no hydrogen bonds between unlike species, so NH3 and H2O are hindered too much. In 5678 of our rev-vdW-DF2 calculations of a fragment or a saddle in a layer of another, made after this rule was chosen, the mean rise was 0.52 eV, and 0.80 eV by this rule, whose mean error was 0.50 eV (77% of the rises' mean size). 40% of those layers were of O, CO, Cl or F, and 75% on pure metals. A full layer can jam, since a step's products need their whole size in it, which can give a false lack of growth. Growth can be very sensitive to those sizes: making one residue 7% smaller cut one cycle's a hundredfold, and giving fragments that differ only in H their own sizes, in place of one, moved some onsets by over 200 K, in several functionals alike. The model also assumes that H crowds only H, that bare metal atoms crowd only each other, that a co-reactant's own O, N, halogen, Si, B, Al or Zn species crowd only each other (but for O beside a halide or oxide precursor), and that all the rest crowd each other. In DFT's layers those groups do crowd each other. The assumption stands in for a real layer's defects and for reactions on top of it, so the groups' amounts can add up to more than a real face holds. One further run has a single group. Where a layer was calculated in two cells, and its lone fragment binds more strongly in the wider one than in the narrower, that gain is left out, as is any smaller repulsion."}, "checks_against_measurements": ["This model missed our pass mark against published processes (70% of each outcome right, and temperatures within 50 K, better than guessing their median and 75% in order). So did an earlier version, whose cases guided its changes. It ran at its own doses, on flat faces, and is fitted to no case, but wasn't built blind to any. Growth counted, self-limited or not, at any temperature that the paper tried, unless one foreign solid stayed favoured. The figures are rev-vdW-DF2's. Its new cases are too few for a pass. Of 6 processes that grew the metal, it grew it in 3, but all of those are just old cases with one more dose. In 6 that grew an oxide or a nitride, it grew no metal, but nothing else either. For 7 precursors, its temperatures of decomposition were a mean 219 K from the published ones (42% of the absolute temperature; +162 K with its sign), or 120 K (23%; +40 K) if their carbon can become graphite, against 85 K for guessing their median. Many of the published ones are only upper bounds, and one is disputed. On the old cases, which are no test of the changes, it grew the metal in 19 of the 24 that did (RPBE in 4, and rev-vdW-DF2 in 2 if every adsorbate crowds every other), and wrongly in 3 of the 11 that didn't. It was off by 78 K (16%; +58 K) in 18 lowest reported temperatures of growth, against 47 K for guessing, and by 267 K (50%; +255 K) in 8 of decomposition, or 126 K (24%; +37 K) with graphite, against 86 K. Temperatures outside 50 to 650 °C count as those ends, and without graphite 9 of the 15 precursors didn't decompose below 650 °C. Most of the processes that grew the metal burn the ligands of Ru, Rh or Ir, and none confirms the model's growth from a chloride, or of a silicide or an aluminide.", "Against the tabulated enthalpies of 26 whole reactions of 12 precursors (halides, carbonyls and RuO₄), for each molecule of precursor, the mean absolute error was 1.57 eV (47% of the mean size) in rev-vdW-DF2, 1.59 (47%) in r²SCAN+rVV10, 1.94 (57%) in optB88-vdW and 1.76 (52%) in RPBE. Every one was too far uphill in every method, so the methods' spread doesn't show this error. VASP repeated three of them in all but RPBE, and was a further 0.05 to 0.36 eV uphill (2% to 13% of the error). In rev-vdW-DF2, 93 differences between them of over 0.3 eV (5.1 on average) were 15% off, and 95% had the right sign. So rev-vdW-DF2 missed our pass mark (0.5 eV and 15%). For 3 that burn two precursors' ligands, the mean absolute error was 5.53 eV (8.9% of the mean size) in rev-vdW-DF2, 4.46 (7.1%) in r²SCAN+rVV10, 5.67 (9.1%) in optB88-vdW and 4.88 (7.8%) in RPBE. So rev-vdW-DF2 missed our pass mark (the same).", "Against 15 barriers of small molecules on Ru, Rh, Ir and NiAl, derived from measurements (three are those of functionals that match molecular beams, one of them RPBE), the mean absolute error was 0.41 eV (46% of the mean size) in rev-vdW-DF2, 0.50 (55%) in r²SCAN+rVV10, 0.35 (39%) in optB88-vdW and 0.16 (18%) in RPBE. On average rev-vdW-DF2 put the 7 from the gas 0.56 eV (77%) too low, the 5 splittings on the surface 0.29 eV (31%) too low and the 3 recombinations 0.28 eV (22%) too high. In rev-vdW-DF2, 29 differences between them of over 0.2 eV (0.87 on average) were 58% off, and 86% had the right sign. So rev-vdW-DF2 missed our pass mark (0.2 eV and 25%, with differences under 50% off and 85% right in sign). RPBE met it. Trends between faces are barely tested. No measured case had a halogen, a precursor or a large ligand, or was on Mo or a silicide.", "Against 9 binding energies of H, O and small molecules on Ru, Rh and Ir, derived from measurements, the mean absolute error was 0.33 eV (29% of the mean size) in rev-vdW-DF2, 0.49 (43%) in r²SCAN+rVV10, 0.33 (29%) in optB88-vdW and 0.29 (25%) in RPBE. In rev-vdW-DF2, all of them were too strong. RPBE's error is mostly that of NH₃ and two alkanes, which it binds too weakly or not at all. In rev-vdW-DF2, 7 differences between them of over 0.2 eV (0.61 on average) were 25% off, and 100% had the right sign. So rev-vdW-DF2 missed our pass mark (0.2 eV and 25%, with differences under 50% off and 85% right in sign). Trends between faces are barely tested. No measured case had a halogen, a precursor or a large ligand, or was on Mo or a compound."], "this_network": {"fragments": 75, "steps": {"with a saddle": 84, "with no saddle on their lowest proposed path": 1, "with an estimated top": 4, "dropped, since a fragment of theirs falls apart by itself": 2}, "layers": 9}, "how_steps_are_given": "Each functional's list is the reaction energy and the barrier (electronic, in eV), and log10 of the rate constant per second at 200, 300 and 400 °C. All are for the bare face, and count from reactants that lie apart, so crowding changes them. A rate is the constant times each reactant's coverage, and a landing's is for one site at its dose's pressure. The bonds and the prefactor are rev-vdW-DF2's, and the prefactor goes with the electronic barrier at 300 °C. The lists of fastest steps rank only scissions, chosen transfers and desorption, and not additions or most other reverse steps, which may be faster.", "cycle": {"simulation": "rev-vdW-DF2's at 375 °C", "outcome": "self-limited growth, with solid C favoured", "its last cycle's balance for each Ir atom, to two figures, without traces but with side reactions, which an endless supply of gas can make huge": "Ir(EtCp)(chd)(g) + 520000 HI(g) → Ir(s) + 0.71 C6H6(g) + 0.32 C2H4(g) + 260000 H2(g) + 260000 I2(g) + 8.1 CH4(g) + 33 I(g)", "doubt": "For its gases to leave at 375 °C, the model's crowding has to weaken their binding: I2's by at least 1.8 eV and I's by at least 1.1 eV. On a real face they may stay, or react in another way.", "route": "One closed route along that cycle's net flows, for one unit of Ir. Others run beside it, so its net reaction needn't be the balance. On balance this route takes up no HI.", "net": {"reaction": "Ir(EtCp)(chd)(g) + 35/2 H2(g) → Ir(s) + 13 CH4(g)", "electronic energy, and free energy at 200, 300 and 400 °C with each gas at 1 bar, in eV": {"rev-vdW-DF2": [-14.19, -9.39, -8.92, -8.39], "r²SCAN+rVV10": [-15.9, -11.1, -10.62, -10.09], "optB88-vdW": [-14.19, -9.4, -8.92, -8.39], "RPBE": [-15.87, -11.07, -10.6, -10.06]}, "agreement": "The functionals agree on the sign at 300 °C, where they differ by up to 1.70 eV, or 17% of its mean size.", "by_other_methods": {"about": "Enthalpy at 298 K, partly from measurement. The gases and the solid's free atoms are in each method, in Gaussians, with rev-vdW-DF2's vibrations. The atoms condense by their elements' measured enthalpies of sublimation (CRC Handbook, 2000), and a compound forms from its elements in rev-vdW-DF2. It has no spin–orbit coupling, whose lowering of a heavy atom would put deposition further downhill. No rate or simulation uses it. Against the tabulated enthalpies of 12 reductions of gaseous halides and oxides by H₂, the mean absolute error was 0.46 eV (20% of the mean size) in ωB97M-V, 0.55 (23%) in ωB97M(2) and 0.35 (15%) in CCSD(T). So ωB97M-V missed our pass mark (0.5 eV and 15%). On the 26 reactions by which the slabs' methods were checked, the mean absolute error was 0.72 eV (21% of the mean size) in ωB97M-V, 0.85 (25%) in ωB97M(2) and 0.32 (9.4%) in CCSD(T). On the 3 that burn ligands, the mean absolute error was 1.68 eV (2.7% of the mean size) in ωB97M-V, 1.68 (2.7%) in ωB97M(2) and 0.32 (2.1%) in CCSD(T) (on the 1 that gave a value). No scored case had Rh or Ir.", "enthalpy_at_25_°C_eV": {"CCSD(T)": -12.06, "ωB97M-V": -12.72, "ωB97M(2)": -11.86}}}, "doses": [{"dose": "Ir(EtCp)(chd)", "sum": "Ir(EtCp)(chd)(g) + C* → Ir(s) + CCHCHC(C)CHC* + CCHCHCHC* + 1/2 CCHCHC* + 5 H2(g)", "steps": [{"step": "Ir(EtCp)(chd)(g) → Ir(EtCp)(chd)*", "rev-vdW-DF2": [-1.29, 0.0, 3.6, 3.6, 3.5], "r²SCAN+rVV10": [-1.71, 0.0, 3.6, 3.6, 3.5], "optB88-vdW": [-1.39, 0.0, 3.6, 3.6, 3.5], "RPBE": [0.55, 0.55, -7.9, -6.9, -6.1]}, {"step": "Ir(EtCp)(chd)* → Ir(chd)* + (EtCp)*", "note": "Its top is the highest of several saddles.", "rev-vdW-DF2": [-2.9, 0.42, 9.3, 9.9, 10.4], "r²SCAN+rVV10": [-3.12, 0.38, 9.8, 10.3, 10.7], "optB88-vdW": [-2.75, 0.55, 8.0, 8.8, 9.4], "RPBE": [-2.21, 1.06, 2.5, 4.3, 5.6], "bonds_at_the_saddle": "Ir–C 2.13 Å", "log10_prefactor": 13.6}, {"step": "Ir(chd)* → Ir(cyclo[CH2CHCHCHCHCH])* + H*", "rev-vdW-DF2": [-0.08, 0.57, 8.1, 8.8, 9.4], "r²SCAN+rVV10": [-0.14, 0.59, 7.8, 8.7, 9.2], "optB88-vdW": [-0.04, 0.58, 8.0, 8.8, 9.3], "RPBE": [0.04, 0.87, 4.9, 6.2, 7.2], "bonds_at_the_saddle": "C–H 1.53 Å", "log10_prefactor": 13.9}, {"step": "(EtCp)* → cyclo[C(CHCH3)CHCHCHCH]* + H*", "rev-vdW-DF2": [-0.56, 0.42, 9.7, 10.3, 10.8], "r²SCAN+rVV10": [-0.69, 0.35, 10.5, 10.9, 11.3], "optB88-vdW": [-0.5, 0.51, 8.7, 9.5, 10.0], "RPBE": [-0.36, 0.56, 8.2, 9.0, 9.7], "bonds_at_the_saddle": "C–H 1.39 Å", "log10_prefactor": 14.0}, {"step": "Ir(cyclo[CH2CHCHCHCHCH])* → Ir* + cyclo[CH2CHCHCHCHCH]*", "rev-vdW-DF2": [0.1, 0.68, 4.5, 5.6, 6.4], "r²SCAN+rVV10": [0.0, 0.62, 5.2, 6.2, 6.9], "optB88-vdW": [0.19, 0.78, 3.5, 4.8, 5.7], "RPBE": [0.91, 1.55, -4.7, -2.0, -0.1], "bonds_at_the_saddle": "Ir–C 2.31 Å", "log10_prefactor": 11.6}, {"step": "cyclo[C(CHCH3)CHCHCHCH]* → cyclo[C(CHCH2)CHCHCHCH]* + H*", "rev-vdW-DF2": [-0.11, 0.69, 6.5, 7.6, 8.4], "r²SCAN+rVV10": [-0.17, 0.67, 6.8, 7.9, 8.6], "optB88-vdW": [-0.03, 0.81, 5.4, 6.7, 7.6], "RPBE": [0.09, 0.87, 4.6, 6.1, 7.1], "bonds_at_the_saddle": "C–H 1.48 Å", "log10_prefactor": 13.7}, {"step": "cyclo[C(CHCH2)CHCHCHCH]* → cyclo[C(CHCH)CHCHCHCH]* + H*", "rev-vdW-DF2": [0.07, 0.71, 6.8, 8.0, 8.8], "r²SCAN+rVV10": [-0.05, 0.63, 7.7, 8.7, 9.4], "optB88-vdW": [0.15, 0.82, 5.6, 7.0, 7.9], "RPBE": [0.12, 0.77, 6.1, 7.4, 8.3], "bonds_at_the_saddle": "C–H 1.47 Å", "log10_prefactor": 14.2}, {"step": "cyclo[C(CHCH)CHCHCHCH]* → cyclo[C(CHC)CHCHCHCH]* + H*", "rev-vdW-DF2": [0.06, 0.56, 8.6, 9.4, 10.0], "r²SCAN+rVV10": [0.03, 0.53, 8.9, 9.7, 10.3], "optB88-vdW": [0.1, 0.62, 8.0, 8.9, 9.6], "RPBE": [0.09, 0.58, 8.3, 9.2, 9.8], "bonds_at_the_saddle": "C–H 1.54 Å", "log10_prefactor": 14.3}, {"step": "cyclo[C(CHC)CHCHCHCH]* → cyclo[C(CHC)CCHCHCH]* + H*", "rev-vdW-DF2": [0.53, 1.11, 2.8, 4.6, 5.9], "r²SCAN+rVV10": [0.48, 1.11, 2.7, 4.6, 5.9], "optB88-vdW": [0.61, 1.22, 1.5, 3.6, 5.0], "RPBE": [0.58, 1.19, 1.9, 3.9, 5.3], "bonds_at_the_saddle": "C–H 1.56 Å", "log10_prefactor": 14.3}, {"step": "cyclo[CH2CHCHCHCHCH]* → C6H6* + H*", "rev-vdW-DF2": [-0.47, 0.44, 9.3, 9.9, 10.4], "r²SCAN+rVV10": [-0.54, 0.41, 9.6, 10.2, 10.6], "optB88-vdW": [-0.41, 0.54, 8.2, 9.0, 9.6], "RPBE": [-0.35, 0.55, 8.1, 9.0, 9.6], "bonds_at_the_saddle": "C–H 1.50 Å", "log10_prefactor": 13.8}, {"step": "cyclo[C(CHC)CCHCHCH]* → cyclo[C(CHC)CCCHCH]* + H*", "rev-vdW-DF2": [0.47, 1.09, 3.6, 5.5, 6.9], "r²SCAN+rVV10": [0.55, 1.16, 3.0, 5.0, 6.4], "optB88-vdW": [0.32, 1.01, 4.5, 6.3, 7.5], "RPBE": [0.08, 0.84, 6.3, 7.8, 8.8], "bonds_at_the_saddle": "C–H 1.49 Å", "log10_prefactor": 15.2}, {"step": "C6H6* → cyclo[CCHCHCHCHCH]* + H*", "rev-vdW-DF2": [0.56, 1.2, 2.2, 4.2, 5.7], "r²SCAN+rVV10": [0.47, 1.16, 2.6, 4.5, 5.9], "optB88-vdW": [0.62, 1.29, 1.2, 3.4, 4.9], "RPBE": [0.6, 1.26, 1.6, 3.7, 5.2], "bonds_at_the_saddle": "C–H 1.58 Å", "log10_prefactor": 14.7}, {"step": "cyclo[C(CHC)CCCHCH]* → CCHCHC(C)CHC*", "note": "Its top is the highest of several saddles.", "rev-vdW-DF2": [-0.96, 0.18, 11.5, 11.8, 12.0], "r²SCAN+rVV10": [-1.16, 0.16, 11.7, 11.9, 12.1], "optB88-vdW": [-0.8, 0.26, 10.6, 11.0, 11.3], "RPBE": [-0.69, 0.26, 10.6, 11.0, 11.3], "bonds_at_the_saddle": "C–C 1.81 Å", "log10_prefactor": 13.3}, {"step": "cyclo[CCHCHCHCHCH]* → cyclo[CCCHCHCHCH]* + H*", "rev-vdW-DF2": [0.26, 1.01, 3.8, 5.6, 6.9], "r²SCAN+rVV10": [0.37, 1.17, 2.1, 4.2, 5.7], "optB88-vdW": [0.09, 0.84, 5.6, 7.1, 8.1], "RPBE": [-0.25, 0.51, 9.1, 10.0, 10.7], "bonds_at_the_saddle": "C–H 1.23 Å", "log10_prefactor": 14.5}, {"step": "cyclo[CCCHCHCHCH]* → CCHCHCHCHC*", "rev-vdW-DF2": [-0.6, 1.0, 3.3, 5.1, 6.3], "r²SCAN+rVV10": [-0.85, 1.04, 2.9, 4.7, 6.0], "optB88-vdW": [-0.36, 1.08, 2.5, 4.4, 5.7], "RPBE": [-0.09, 1.03, 3.0, 4.8, 6.1], "bonds_at_the_saddle": "C–C 1.85 Å", "log10_prefactor": 13.9}, {"step": "CCHCHCHCHC* → CCHCHCHCC* + H*", "rev-vdW-DF2": [0.47, 1.58, -1.3, 1.4, 3.4], "r²SCAN+rVV10": [0.55, 1.74, -3.0, 0.0, 2.2], "optB88-vdW": [0.34, 1.5, -0.5, 2.1, 4.0], "RPBE": [0.12, 1.29, 1.7, 4.0, 5.5], "bonds_at_the_saddle": "C–H 1.41 Å", "log10_prefactor": 15.3}, {"step": "CCHCHCHCC* → CCHCHCHC* + C*", "rev-vdW-DF2": [-0.56, 0.9, 4.0, 5.6, 6.7], "r²SCAN+rVV10": [-0.75, 0.92, 3.8, 5.4, 6.6], "optB88-vdW": [-0.4, 1.0, 3.0, 4.8, 6.0], "RPBE": [-0.23, 1.04, 2.5, 4.4, 5.7], "bonds_at_the_saddle": "C–C 1.92 Å", "log10_prefactor": 13.5}, {"step": "C* + H* → CH*", "rev-vdW-DF2": [-0.47, 0.63, 6.5, 7.6, 8.4], "r²SCAN+rVV10": [-0.37, 0.68, 6.0, 7.2, 8.1], "optB88-vdW": [-0.5, 0.66, 6.2, 7.3, 8.2], "RPBE": [-0.54, 0.62, 6.6, 7.7, 8.5], "bonds_at_the_saddle": "C–H 1.53 Å", "log10_prefactor": 13.2}, {"step": "CH* + C* → CHC*", "times": "1/2", "rev-vdW-DF2": [0.72, 1.44, -2.3, 0.4, 2.3], "r²SCAN+rVV10": [0.79, 1.53, -3.2, -0.4, 1.6], "optB88-vdW": [0.68, 1.41, -2.0, 0.6, 2.5], "RPBE": [0.65, 1.41, -2.0, 0.7, 2.5], "bonds_at_the_saddle": "C–C 2.29 Å", "log10_prefactor": 13.0}, {"step": "CHC* + CH* → CHCHC*", "times": "1/2", "rev-vdW-DF2": [0.0, 1.27, -0.5, 1.8, 3.4], "r²SCAN+rVV10": [0.08, 1.4, -1.9, 0.7, 2.5], "optB88-vdW": [-0.05, 1.25, -0.3, 2.0, 3.6], "RPBE": [-0.01, 1.27, -0.6, 1.8, 3.4], "bonds_at_the_saddle": "C–C 2.00 Å", "log10_prefactor": 13.0}, {"step": "CHCHC* + C* → CCHCHC*", "times": "1/2", "rev-vdW-DF2": [-0.53, 1.12, 1.2, 3.2, 4.7], "r²SCAN+rVV10": [-0.42, 1.27, -0.4, 1.9, 3.6], "optB88-vdW": [-0.54, 1.12, 1.2, 3.3, 4.7], "RPBE": [-0.57, 1.12, 1.2, 3.3, 4.7], "bonds_at_the_saddle": "C–C 2.13 Å", "log10_prefactor": 13.1}, {"step": "2 H* → H2*", "times": "5", "rev-vdW-DF2": [0.96, 1.01, 4.0, 6.0, 7.3], "r²SCAN+rVV10": [1.18, 1.19, 2.2, 4.4, 6.0], "optB88-vdW": [0.88, 0.95, 4.7, 6.5, 7.8], "RPBE": [0.77, 0.93, 4.9, 6.7, 7.9], "bonds_at_the_saddle": "H–H 0.76 Å", "log10_prefactor": 14.9}, {"step": "H2* → H2(g)", "times": "5", "rev-vdW-DF2": [0.05, 0.05, 11.1, 11.0, 11.0], "r²SCAN+rVV10": [0.06, 0.06, 11.0, 10.9, 10.9], "optB88-vdW": [0.06, 0.06, 11.0, 10.9, 10.9], "RPBE": [-0.02, 0.0, 11.8, 11.6, 11.5], "log10_prefactor": 11.4}, {"step": "Ir* → Ir(s)", "reaction_energy_eV": {"rev-vdW-DF2": -1.83, "r²SCAN+rVV10": -1.93, "optB88-vdW": -1.73, "RPBE": -1.72}}]}, {"dose": "HI", "sum": "CCHCHC(C)CHC* + 1/2 HI(g) → 7/4 CCHCHC* + 1/2 I*", "steps": [{"step": "CCHCHC(C)CHC* → CCHCHCCHC* + C*", "rev-vdW-DF2": [0.07, 1.46, -2.2, 0.4, 2.3], "r²SCAN+rVV10": [-0.01, 1.42, -1.8, 0.8, 2.6], "optB88-vdW": [0.04, 1.51, -2.7, 0.1, 2.0], "RPBE": [0.05, 1.61, -3.8, -0.9, 1.2], "bonds_at_the_saddle": "C–C 2.71 Å", "log10_prefactor": 13.3}, {"step": "CCHCHCCHC* → CHCCHCHC* + C*", "rev-vdW-DF2": [0.17, 1.29, -0.2, 2.1, 3.8], "r²SCAN+rVV10": [0.1, 1.31, -0.5, 1.9, 3.6], "optB88-vdW": [0.2, 1.27, -0.1, 2.2, 3.9], "RPBE": [0.21, 1.31, -0.4, 1.9, 3.6], "bonds_at_the_saddle": "C–C 2.23 Å", "log10_prefactor": 13.4}, {"step": "CHCCHCHC* → CCHCHC* + CH*", "note": "Its lowest proposed path had no saddle. Any further barrier is the height of a pose on that path over the lowest one.", "rev-vdW-DF2": [-0.46, 3.3, 4.9, 6.1], "r²SCAN+rVV10": [-0.66, 0.95, 3.2, 4.9, 6.1], "optB88-vdW": [-0.28, 0.99, 2.8, 4.5, 5.8], "RPBE": [-0.27, 0.98, 2.9, 4.6, 5.8], "log10_prefactor": 13.2}, {"step": "HI(g) → HI*", "times": "1/2", "rev-vdW-DF2": [-0.71, 0.0, 4.9, 4.8, 4.8], "r²SCAN+rVV10": [-0.86, 0.0, 4.9, 4.8, 4.8], "optB88-vdW": [-0.7, 0.0, 4.9, 4.8, 4.8], "RPBE": [-0.08, 0.0, 3.7, 3.7, 3.8]}, {"step": "HI* → H* + I*, with no saddle by assumption", "times": "1/2", "note": "Many starts of HI* fell apart as they relaxed on the learned potential PET-MAD, so the simulation lets it split and rejoin with no saddle, beside any path that has one. DFT didn't test that.", "reaction_energy_eV": {"rev-vdW-DF2": -1.79, "r²SCAN+rVV10": -2.01, "optB88-vdW": -1.71, "RPBE": -1.63}}, {"step": "CH* + C* → CHC*", "times": "3/4", "values": "as above"}, {"step": "CHC* + CH* → CHCHC*", "times": "3/4", "values": "as above"}, {"step": "CHCHC* + CH* → CHCHCHC*", "times": "3/4", "rev-vdW-DF2": [0.22, 1.1, 1.2, 3.3, 4.7], "r²SCAN+rVV10": [0.3, 1.22, 0.0, 2.2, 3.8], "optB88-vdW": [0.18, 1.11, 1.1, 3.2, 4.6], "RPBE": [0.19, 1.12, 1.1, 3.2, 4.6], "bonds_at_the_saddle": "C–C 1.95 Å", "log10_prefactor": 13.0}, {"step": "CHCHCHC* → CCHCHC* + H*", "times": "3/4", "rev-vdW-DF2": [-0.28, 0.32, 11.0, 11.4, 11.7], "r²SCAN+rVV10": [-0.36, 0.27, 11.6, 11.9, 12.1], "optB88-vdW": [-0.21, 0.43, 9.9, 10.5, 11.0], "RPBE": [-0.22, 0.39, 10.3, 10.8, 11.2], "bonds_at_the_saddle": "C–H 1.46 Å", "log10_prefactor": 14.3}, {"step": "C* + H* → CH*", "times": "5/4", "values": "as above"}]}, {"dose": "H2", "sum": "CCHCHCHC* + 9/4 CCHCHC* + 45/2 H2(g) + 1/2 I* → 13 CH4(g) + 1/2 HI(g) + C*", "steps": [{"step": "CCHCHCHC* → CHCHCHC* + C*", "rev-vdW-DF2": [0.59, 1.66, -4.9, -1.9, 0.2], "r²SCAN+rVV10": [0.45, 1.64, -4.8, -1.8, 0.3], "optB88-vdW": [0.71, 1.67, -5.1, -2.1, 0.1], "RPBE": [0.73, 1.72, -5.6, -2.5, -0.3], "bonds_at_the_saddle": "C–C 2.58 Å", "log10_prefactor": 12.6}, {"step": "H2(g) → H2*", "times": "45/2", "rev-vdW-DF2": [-0.05, 0.0, 5.8, 5.7, 5.7], "r²SCAN+rVV10": [-0.06, 0.0, 5.8, 5.7, 5.7], "optB88-vdW": [-0.06, 0.0, 5.8, 5.7, 5.7], "RPBE": [0.02, 0.02, 5.8, 5.7, 5.7]}, {"step": "H2* → 2 H*", "times": "45/2", "rev-vdW-DF2": [-0.96, 0.06, 10.7, 10.8, 10.9], "r²SCAN+rVV10": [-1.18, 0.0, 11.3, 11.3, 11.3], "optB88-vdW": [-0.88, 0.07, 10.6, 10.7, 10.8], "RPBE": [-0.77, 0.16, 9.6, 9.9, 10.1], "bonds_at_the_saddle": "H–H 0.76 Å", "log10_prefactor": 11.3}, {"step": "CCHCHC* + H* → CHCHCHC*", "times": "9/4", "rev-vdW-DF2": [0.28, 0.6, 6.7, 7.8, 8.5], "r²SCAN+rVV10": [0.36, 0.63, 6.4, 7.5, 8.3], "optB88-vdW": [0.21, 0.64, 6.3, 7.4, 8.2], "RPBE": [0.22, 0.61, 6.5, 7.7, 8.4], "bonds_at_the_saddle": "C–H 1.46 Å", "log10_prefactor": 13.0}, {"step": "CHCHCHC* → CHCHC* + CH*", "times": "13/4", "rev-vdW-DF2": [-0.22, 0.89, 4.4, 6.0, 7.1], "r²SCAN+rVV10": [-0.3, 0.92, 4.0, 5.7, 6.8], "optB88-vdW": [-0.18, 3.8, 5.5, 6.7], "RPBE": [-0.19, 0.93, 3.9, 5.6, 6.7], "bonds_at_the_saddle": "C–C 1.95 Å", "log10_prefactor": 13.7}, {"step": "CHCHC* → CHC* + CH*", "times": "13/4", "rev-vdW-DF2": [0.0, 1.27, 0.6, 2.9, 4.5], "r²SCAN+rVV10": [-0.08, 1.32, 0.2, 2.5, 4.1], "optB88-vdW": [0.05, 1.3, 0.4, 2.7, 4.3], "RPBE": [0.01, 1.29, 0.5, 2.8, 4.4], "bonds_at_the_saddle": "C–C 2.00 Å", "log10_prefactor": 14.1}, {"step": "CHC* + H* → C2H2*", "times": "13/4", "rev-vdW-DF2": [-0.56, 0.78, 5.0, 6.4, 7.4], "r²SCAN+rVV10": [-0.46, 0.82, 4.5, 6.0, 7.1], "optB88-vdW": [-0.61, 0.83, 4.4, 5.9, 7.0], "RPBE": [-0.61, 0.81, 4.7, 6.1, 7.1], "bonds_at_the_saddle": "C–H 1.48 Å", "log10_prefactor": 13.2}, {"step": "C2H2* → 2 CH*", "times": "13/4", "rev-vdW-DF2": [-0.63, 0.63, 6.7, 7.7, 8.5], "r²SCAN+rVV10": [-0.71, 0.61, 6.9, 7.9, 8.7], "optB88-vdW": [-0.56, 0.67, 6.2, 7.4, 8.2], "RPBE": [-0.58, 0.66, 6.4, 7.5, 8.3], "bonds_at_the_saddle": "C–C 2.33 Å", "log10_prefactor": 13.3}, {"step": "CH* + H* → CH2*", "times": "13", "rev-vdW-DF2": [0.74, 0.82, 3.5, 5.1, 6.3], "r²SCAN+rVV10": [0.85, 0.91, 2.5, 4.3, 5.6], "optB88-vdW": [0.67, 0.78, 3.9, 5.5, 6.5], "RPBE": [0.67, 0.77, 4.0, 5.5, 6.6], "bonds_at_the_saddle": "C–H 1.13 Å", "log10_prefactor": 12.3}, {"step": "CH2* + H* → CH3*", "times": "13", "rev-vdW-DF2": [0.09, 0.4, 8.4, 9.2, 9.7], "r²SCAN+rVV10": [0.17, 0.41, 8.4, 9.1, 9.7], "optB88-vdW": [0.0, 0.43, 8.1, 8.9, 9.5], "RPBE": [-0.06, 0.39, 8.6, 9.3, 9.8], "bonds_at_the_saddle": "C–H 1.51 Å", "log10_prefactor": 12.7}, {"step": "CH3* + H* → CH4*", "times": "13", "rev-vdW-DF2": [0.13, 0.71, 5.5, 6.8, 7.7], "r²SCAN+rVV10": [0.25, 0.75, 5.1, 6.5, 7.4], "optB88-vdW": [0.08, 0.77, 4.9, 6.3, 7.3], "RPBE": [-0.22, 0.69, 5.7, 7.0, 7.9], "bonds_at_the_saddle": "C–H 1.51 Å", "log10_prefactor": 13.0}, {"step": "CH4* → CH4(g)", "times": "13", "rev-vdW-DF2": [0.14, 0.14, 11.4, 11.5, 11.5], "r²SCAN+rVV10": [0.19, 0.19, 10.9, 11.0, 11.1], "optB88-vdW": [0.18, 0.18, 11.0, 11.1, 11.2], "RPBE": [-0.09, 0.0, 13.0, 13.1, 13.1], "log10_prefactor": 12.7}, {"step": "H* + I* → HI*, with no saddle by assumption", "times": "1/2", "note": "Many starts of HI* fell apart as they relaxed on the learned potential PET-MAD, so the simulation lets it split and rejoin with no saddle, beside any path that has one. DFT didn't test that.", "reaction_energy_eV": {"rev-vdW-DF2": 1.79, "r²SCAN+rVV10": 2.01, "optB88-vdW": 1.71, "RPBE": 1.63}}, {"step": "HI* → HI(g)", "times": "1/2", "rev-vdW-DF2": [0.71, 0.71, 7.5, 8.7, 9.5], "r²SCAN+rVV10": [0.86, 0.86, 5.9, 7.3, 8.3], "optB88-vdW": [0.7, 0.7, 7.6, 8.8, 9.5], "RPBE": [0.08, 0.08, 13.0, 13.1, 13.1], "log10_prefactor": 14.9}]}]}, "competing_reactions": {"fastest_steps_of_each_reactant_and_ligand": {"Ir(EtCp)(chd)*": [{"step": "Ir(EtCp)(chd)* → Ir(chd)* + (EtCp)*", "values": "as above"}, {"step": "Ir(EtCp)(chd)* → Ir(cyclo[CH2CHCHCHCHCH])(EtCp)* + H*", "rev-vdW-DF2": [-2.67, 0.52, 8.6, 9.6, 10.2], "r²SCAN+rVV10": [-2.94, 0.67, 7.0, 8.2, 9.1], "optB88-vdW": [-2.51, 0.51, 8.7, 9.6, 10.2], "RPBE": [-1.53, 0.06, 13.0, 13.1, 13.1], "bonds_at_the_saddle": "C–H 1.61 Å", "log10_prefactor": 14.1}, {"step": "Ir(EtCp)(chd)* → Ir(cyclo[C(CHCH3)CHCHCHCH])(chd)* + H*", "rev-vdW-DF2": [-2.99, 0.61, 8.1, 9.1, 9.9], "r²SCAN+rVV10": [-3.33, 0.62, 7.9, 9.0, 9.8], "optB88-vdW": [-2.77, 0.73, 6.8, 8.0, 9.0], "RPBE": [-1.42, 0.77, 6.4, 7.7, 8.7], "bonds_at_the_saddle": "C–H 1.44 Å", "log10_prefactor": 14.5}, {"step": "Ir(EtCp)(chd)* → Ir(EtCp)(chd)(g)", "rev-vdW-DF2": [1.29, 1.29, 5.0, 7.3, 9.0], "r²SCAN+rVV10": [1.71, 1.71, 0.5, 3.6, 5.8], "optB88-vdW": [1.39, 1.39, 3.9, 6.4, 8.2], "RPBE": [-0.55, 0.0, 13.0, 13.1, 13.1], "log10_prefactor": 18.7}], "HI*": [{"step": "HI* → H* + I*, with no saddle by assumption", "values": "as above"}, {"step": "HI* → HI(g)", "values": "as above"}], "H2*": [{"step": "H2* → H2(g)", "values": "as above"}, {"step": "H2* → 2 H*", "values": "as above"}], "(EtCp)*": [{"step": "(EtCp)* → cyclo[C(CHCH3)CHCHCHCH]* + H*", "values": "as above"}], "chd*": [{"step": "chd* → cyclo[CH2CHCHCHCHCH]* + H*", "rev-vdW-DF2": [-0.48, 0.44, 9.2, 9.8, 10.3], "r²SCAN+rVV10": [-0.6, 0.4, 9.6, 10.2, 10.6], "optB88-vdW": [-0.42, 0.53, 8.2, 9.0, 9.6], "RPBE": [-0.35, 0.56, 7.9, 8.8, 9.4], "bonds_at_the_saddle": "C–H 1.48 Å", "log10_prefactor": 13.7}, {"step": "chd* → chd(g)", "rev-vdW-DF2": [2.53, 2.53, -7.9, -3.2, 0.0], "r²SCAN+rVV10": [2.96, 2.96, -12.5, -7.0, -3.3], "optB88-vdW": [2.38, 2.38, -6.3, -1.9, 1.1], "RPBE": [0.81, 0.81, 10.5, 11.9, 12.9], "log10_prefactor": 19.0}]}, "the_precursor_alone": {"about": "One dose and purge of the precursor on the clean face at 400 °C, in rev-vdW-DF2's simulation.", "gases_given_off_less_taken_up_per_nm2": {"H2(g)": 7.2, "Ir(EtCp)(chd)(g)": -1.4, "C6H6(g)": 0.3}, "left_on_each_nm2": {"CCHCHC(C)CHC*": 1.3, "CCHCHCHC*": 1.1, "CCHCHC*": 0.45, "C*": 0.38}, "one_of_its_routes": "Ir(EtCp)(chd)(g) → Ir(s) + C6H6(g) + CCHCHC(C)CHC* + 4 H2(g)", "steps": [{"step": "Ir(EtCp)(chd)(g) → Ir(EtCp)(chd)*", "values": "as above"}, {"step": "Ir(EtCp)(chd)* → Ir(chd)* + (EtCp)*", "values": "as above"}, {"step": "Ir(chd)* → Ir(cyclo[CH2CHCHCHCHCH])* + H*", "values": "as above"}, {"step": "(EtCp)* → cyclo[C(CHCH3)CHCHCHCH]* + H*", "values": "as above"}, {"step": "Ir(cyclo[CH2CHCHCHCHCH])* → Ir* + cyclo[CH2CHCHCHCHCH]*", "values": "as above"}, {"step": "cyclo[C(CHCH3)CHCHCHCH]* → cyclo[C(CHCH2)CHCHCHCH]* + H*", "values": "as above"}, {"step": "cyclo[C(CHCH2)CHCHCHCH]* → cyclo[C(CHCH)CHCHCHCH]* + H*", "values": "as above"}, {"step": "cyclo[C(CHCH)CHCHCHCH]* → cyclo[C(CHC)CHCHCHCH]* + H*", "values": "as above"}, {"step": "cyclo[C(CHC)CHCHCHCH]* → cyclo[C(CHC)CCHCHCH]* + H*", "values": "as above"}, {"step": "cyclo[CH2CHCHCHCHCH]* → C6H6* + H*", "values": "as above"}, {"step": "cyclo[C(CHC)CCHCHCH]* → cyclo[C(CHC)CCCHCH]* + H*", "values": "as above"}, {"step": "cyclo[C(CHC)CCCHCH]* → CCHCHC(C)CHC*", "values": "as above"}, {"step": "C6H6* → C6H6(g)", "rev-vdW-DF2": [2.29, 2.29, -6.0, -1.8, 1.1], "r²SCAN+rVV10": [2.73, 2.73, -10.8, -5.8, -2.3], "optB88-vdW": [2.04, 2.04, -3.4, 0.3, 2.9], "RPBE": [0.5, 0.5, 13.0, 13.1, 13.1], "log10_prefactor": 18.3}, {"step": "2 H* → H2*", "times": "4", "values": "as above"}, {"step": "H2* → H2(g)", "times": "4", "values": "as above"}, {"step": "Ir* → Ir(s)", "values": "as above"}]}, "by_thermodynamics": {"about": "Each reactant's most favourable overall reaction by itself or with the film, whatever its rate, among the calculated solids and this network's gases, by rev-vdW-DF2's free energy at 300 °C.", "Ir(EtCp)(chd)": {"reaction": "Ir(EtCp)(chd)(g) → Ir(s) + 35/4 C(s) + 17/4 CH4(g)", "electronic energy, and free energy at 200, 300 and 400 °C with each gas at 1 bar, in eV": {"rev-vdW-DF2": [-5.58, -7.75, -8.15, -8.54], "r²SCAN+rVV10": [-5.75, -7.93, -8.33, -8.71], "optB88-vdW": [-5.77, -7.94, -8.34, -8.73], "RPBE": [-4.66, -6.84, -7.24, -7.62]}, "agreement": "The functionals agree on the sign at 300 °C, where they differ by up to 1.10 eV, or 14% of its mean size."}, "HI": "none", "H2": "none"}, "decomposition_in_the_gas": {"method": "Single points in Gaussian bases in our DFT code, on PBE0-D3(BJ) structures, for the single steps that a search with the learned potential OrbMol-v2 found likeliest. Saddles have transition-state theory's rates, and bonds that break without one a ceiling, from rejoining at every collision. The rates are for 10 Pa of the vapour in 100 Pa of N2, and are forward ones alone, so less is lost where the products rejoin. Surfaces, chains and routes of several steps aren't counted, and can be far faster. Against 5 measured rates of silanes' and aluminium alkyls' eliminations at high pressure, the rates were off by a mean factor of 18.1 in ωB97M-V, 19.8 in PBE0-D3(BJ) and 86.0 in r²SCAN-D4. As free-energy barriers, in ωB97M-V, 8 differences between them of over 0.2 eV (0.68 on average) were 29% off, and 100% had the right sign. So ωB97M-V missed our pass mark (tenfold, with differences under 50% off and 85% right in sign). No transition metal's rate was checked, nor the slowing at low pressure. These rates aren't in the simulation.", "Ir(EtCp)(chd)": {"fastest_at_400_°C": "Ir(EtCp)(chd) → Ir(cyclo[C(CH2)CHCHCHCH])(chd) + CH3", "doubts": ["A cyclic diene can pass its hydrogens to the metal and on to another ligand, or lose them as H2, in several steps, which the total lacks."], "log10 of a ceiling on the calculated channels' forward rate per second at 200, 300 and 400 °C": {"ωB97M-V": [-18.8, -12.1, -7.4], "PBE0-D3(BJ)": [-17.1, -10.7, -6.2], "r²SCAN-D4": [-13.6, -7.8, -3.8], "ωB97M(2)": [-19.1, -12.3, -7.6], "CCSD(T)": [-18.1, -11.6, -7.0]}}, "HI": {"fastest_at_400_°C": "HI → H + I", "log10 of a ceiling on the calculated channels' forward rate per second at 200, 300 and 400 °C": {"ωB97M-V": [-24.1, -18.8, -15.0], "PBE0-D3(BJ)": [-24.3, -18.9, -15.1], "r²SCAN-D4": [-24.6, -19.2, -15.3], "ωB97M(2)": [-24.9, -19.4, -15.6], "CCSD(T)": [-25.1, -19.6, -15.7]}}, "H2": {"fastest_at_400_°C": "H2 → 2 H", "log10 of a ceiling on the calculated channels' forward rate per second at 200, 300 and 400 °C": {"ωB97M-V": [-39.8, -31.6, -25.8], "PBE0-D3(BJ)": [-38.0, -30.1, -24.5], "r²SCAN-D4": [-39.4, -31.3, -25.6], "ωB97M(2)": [-39.8, -31.6, -25.8], "CCSD(T)": [-40.2, -31.9, -26.1]}}}}, "simulated_growth": {"about": "Simulated every 25 °C. Growth is the metal's atoms a nm² in the last cycle, and counts from 0.15. It's unlimited, as in chemical vapour deposition, if it's over 30 or if a dose of the precursor by itself still deposits over a quarter as much after 200 to 1,900 s of it, on the shared steps, which lack any traps or routes that this cycle's add. That deposit may then still be changing, by tenfold or more. What one reactant deposits otherwise is named at about that share, and etching is a net loss of the metal. Such rates assume an endless supply of gas. Self-limited growth needn't be saturated, since the cycle may clear the residues that stop a reactant by itself. A window is where growth is self-limited, the metal's share of the deposit is within 9 at.% of the film's, the precursor doesn't go on depositing with its residues, and no foreign solid is named. One is named only if it's favoured at the end of every dose (in unlimited growth, of the precursor's), among the elements and the incomplete set of compounds, nearly all binary, that were calculated. The face also has to hold over one atom a nm² of each of its foreign elements, even if only in whole ligands, so a solid may be favoured within a window too. Of several, the one that gains most for each of its atoms is named, though another may be more stable. All four functionals put every checked deposition from a halide, a carbonyl or RuO4 too far uphill, by about half of its enthalpy's mean size, so a lack of growth, or etching, may be false even where they agree.", "doubt": "The precursor's carbon has no sink in the model's main runs, so any that stays shuts the face, and limits the growth by assumption. A lack of deposition by the precursor alone, or a window's upper end, is therefore no sign that it's stable. In the other limit, if its carbon can also become graphite with no barrier, which may be too easy, the precursor alone first goes on depositing at 350 °C in rev-vdW-DF2. Only bare C atoms and chains become graphite, so any other fragments can jam the face, and delay that by over 100 K.", "rev-vdW-DF2": {"outcomes": {"50 to 100 °C": "no growth of Ir", "125 °C": "no growth of Ir, with solid C favoured", "150 to 200 °C": "no growth of Ir", "225 to 300 °C": "no growth of Ir, with solid C favoured", "325 to 650 °C": "self-limited growth, with solid C favoured"}, "°C": [100, 150, 200, 250, 300, 350, 400], "Ir in a cycle": [0, 0, 0, 0.025, 0.087, 0.36, 0.83], "Ir from the precursor alone, with no sink for its carbon": [0, 0, 0, 0, 0, 0, 0], "Ir from the precursor alone, if its residues can form solids, and its carbon graphite, with no barrier": [0, 0, 0, 0, 0, 0.45, 3.6], "still_changing_in_the_last_cycle": "300 °C", "C left in broken ligands by its first dose": [16, 17, 17, 16, 17, 17, 17], "at_300_°C_where_the_cycles_give_no_growth": {"left_on_each_nm2": {"I*": 3.9, "CCHCHCHC*": 2.8, "CCHCHC*": 0.57, "C*": 0.23}, "most_limiting_step": "None was confirmed. Making CH3* + H* → CH4* ten times faster both ways raises the growth a few cycles later from 0.085 to 0.15, the most of 35 tried that pile up no residue, but that gain fades. Over the last 20 of 200 more cycles the mean growth is 0.09 with that haste, and 0.065 without. No other step was followed so long."}}, "r²SCAN+rVV10": {"outcomes": {"50 to 300 °C": "no growth of Ir", "325 to 650 °C": "self-limited growth"}, "°C": [100, 150, 200, 250, 300, 350, 400], "Ir in a cycle": [0, 0, 0, 0.068, 0.11, 0.88, 1.4], "Ir from the precursor alone, with no sink for its carbon": [0, 0, 0, 0, 0, 0, 0], "Ir from the precursor alone, if its residues can form solids, and its carbon graphite, with no barrier": [0, 0, 0, 0, 0, 0, 2.2], "still_changing_in_the_last_cycle": "250 °C", "earlier_cycles_that_did_grow_where_the_last_doesn't,_if_ten_or_more": {"250 °C": 36, "275 °C": 20, "300 °C": 16}, "C left in broken ligands by its first dose": [17, 17, 18, 17, 17, 18, 18], "at_300_°C_where_the_cycles_give_no_growth": {"left_on_each_nm2": {"I*": 4.6, "CCHCHCHC*": 3.6, "C*": 0.17}, "most_limiting_step": "CCHCHCHC* → CHCHCHC* + C*, in the dose and purge of H2. Its barrier on the bare face is 1.64 eV. Made ten times faster both ways, it raises the growth a few cycles later from 0.11 to 0.51, the most of 34 tried that pile up no residue. Over the last 20 of 200 more cycles the mean growth is 0.58 with that haste, and 0.11 without."}}, "optB88-vdW": {"outcomes": {"50 to 75 °C": "no growth of Ir", "100 to 125 °C": "no growth of Ir, with solid C favoured", "150 to 200 °C": "no growth of Ir", "225 to 300 °C": "no growth of Ir, with solid C favoured", "325 to 625 °C": "self-limited growth, with solid C favoured", "650 °C": "self-limited growth"}, "°C": [100, 150, 200, 250, 300, 350, 400], "Ir in a cycle": [0, 0, 0, 0, 0.091, 0.4, 0.84], "Ir from the precursor alone, with no sink for its carbon": [0.018, 0, 0, 0, 0, 0, 0], "Ir from the precursor alone, if its residues can form solids, and its carbon graphite, with no barrier": [0.018, 0, 0, 0, 0, 0.87, 4.6], "still_changing_in_the_last_cycle": "100 and 300 °C", "earlier_cycles_that_did_grow_where_the_last_doesn't,_if_ten_or_more": {"300 °C": 19}, "C left in broken ligands by its first dose": [10, 15, 17, 17, 18, 18, 18], "at_300_°C_where_the_cycles_give_no_growth": {"left_on_each_nm2": {"I*": 3.9, "CCHCHCHC*": 2.3, "CCHCHC(C)CHC*": 0.57, "CCHCHC*": 0.51}, "most_limiting_step": "CH3* + H* → CH4*, in the dose and purge of H2. Its barrier on the bare face is 0.77 eV. Made ten times faster both ways, it raises the growth a few cycles later from 0.089 to 0.59, the most of 29 tried that pile up no residue. Over the last 20 of 200 more cycles the mean growth is 0.57 with that haste, and 0.071 without."}}, "RPBE": {"outcomes": {"50 to 650 °C": "no growth of Ir"}, "°C": [100, 150, 200, 250, 300, 350, 400], "Ir in a cycle": [0, 0, 0, 0, 0, 0, 0], "Ir from the precursor alone, with no sink for its carbon": [0, 0, 0, 0, 0, 0, 0], "Ir from the precursor alone, if its residues can form solids, and its carbon graphite, with no barrier": [0, 0, 0, 0, 0, 0, 0], "C left in broken ligands by its first dose": [0, 0, 0, 0, 0, 0, 0], "at_400_°C_where_the_cycles_give_no_growth": {"left_on_each_nm2": {}, "most_limiting_step": "Ir(EtCp)(chd)* → Ir(cyclo[CH2CHCHCHCHCH])(EtCp)* + H*, in the dose and purge of Ir(EtCp)(chd). Its barrier on the bare face is 0.06 eV. Made ten times faster both ways, it raises the growth a few cycles later from 1.3e-05 to 2.3e-05, the most of 26 tried that pile up no residue. Over the last 20 of 200 more cycles the mean growth is 2.3e-05 with that haste, and 1.3e-05 without."}}, "rev-vdW-DF2, if every adsorbate crowds every other": {"50 to 200 °C": "no growth of Ir", "225 to 325 °C": "no growth of Ir, with solid C favoured", "350 to 550 °C": "self-limited growth, with solid C favoured", "575 to 650 °C": "self-limited growth"}, "rev-vdW-DF2, if a metal atom can join or leave the film with one halogen, as at a kink": {"50 to 100 °C": "no growth of Ir", "125 °C": "no growth of Ir, with solid C favoured", "150 to 200 °C": "no growth of Ir", "225 to 300 °C": "no growth of Ir, with solid C favoured", "325 to 650 °C": "self-limited growth, with solid C favoured"}}, "one_simulated_cycle": {"about": "Cycle 18 of rev-vdW-DF2's simulation at 375 °C, on each nm². Only the largest amounts are given.", "doses": [{"dose": "Ir(EtCp)(chd)", "gases_given_off_less_taken_up": {"H2(g)": 2.2, "Ir(EtCp)(chd)(g)": -0.57, "C6H6(g)": 0.41}, "left_after_its_purge": {"I*": 3.6, "CCHCHCHC*": 2.0, "CCHCHC(C)CHC*": 0.93, "C*": 0.26, "CCHCHC*": 0.25}}, {"dose": "HI", "gases_given_off_less_taken_up": {"HI(g)": -300000, "H2(g)": 150000, "I2(g)": 150000, "I(g)": 19, "C2H4(g)": 0.0067}, "left_after_its_purge": {"I*": 6.6, "CCHCHCHC*": 2.0, "CCHCHC*": 1.6, "C*": 0.27, "CCHCHC(C)CHC*": 0.078}}, {"dose": "H2", "gases_given_off_less_taken_up": {"H2(g)": -9.6, "CH4(g)": 4.7, "HI(g)": 3.0, "C2H4(g)": 0.17}, "left_after_its_purge": {"I*": 3.6, "CCHCHCHC*": 1.8, "C*": 1.7, "CCHCHC*": 0.34, "CCHCHC(C)CHC*": 0.056}}]}, "simulated_window_up_to_400_°C": {"rev-vdW-DF2": "none", "r²SCAN+rVV10": "325 to 400 °C", "optB88-vdW": "none", "RPBE": "none", "agreement": "The functionals disagree on whether there is one.", "rev-vdW-DF2, if every adsorbate crowds every other": "none", "rev-vdW-DF2, if a metal atom can join or leave the film with one halogen, as at a kink": "none", "what the precursor's own deposition leaves of each window if its carbon can also become graphite with no barrier": {"r²SCAN+rVV10": "325 to 375 °C"}, "self-limited growth, without the window's other conditions": {"rev-vdW-DF2": "325 to 400 °C", "r²SCAN+rVV10": "325 to 400 °C", "optB88-vdW": "325 to 400 °C", "RPBE": "none"}}}